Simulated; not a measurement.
{"material": "amorphous Hf₆₈La₃₂ oxynitride with 49% N", "family": "amorphous high-κ oxides", "design": {"base": "Hf", "second": "La", "second_percent": 32, "third": null, "third_percent": 0, "fourth": null, "fourth_percent": 0, "nitrogen": 49}, "nominal_atomic_percent": {"Hf": 27.44, "La": 12.91, "N": 29.23, "O": 30.42}, "method": "One cell of this glass, which learned potentials quenched from the melt and DFT then relaxed. One cell's values scatter about the glass's. Springs kept the hot anions from pairing. So fast a quench leaves more disorder than a real glass has, and the composition may really crystallise or unmix. VASP then calculated the cells in r²SCAN+rVV10 at one k-point, without spin. A cell counts as relaxed if no force is over 0.15 eV/Å. A learned potential proposes how the ions follow a strain or a field, and directions in which it slides are pinned. That can leave one cell's modulus a fifth too high. The moduli are Voigt's averages, an upper bound. Neighbours are counted within 1.32 times the cation's usual distance to its three nearest anions, and their means are over the cations. The mean bond length averages each kind of bond's median. The formation energy is from the elements' crystals and molecules, whose runs had their own cutoff and k-meshes, with no correction. The electrons' responses are plain r²SCAN's. The spectrum is of independent electrons on a finer mesh, with the empty bands raised by HSE06's shift. Tauc's line is fitted where α is 30,000 to 200,000 per cm, and no gap is given where it ends well below the cells' lowest transitions. The index is at 633 nm, from ε∞ in a finite field, with that spectrum's dispersion.", "check_against_measurements": {"summary": "Against measurements on dense films and bulk glasses of oxides and oxynitrides, this method's mean error, and its root-mean-square error in a change, were: density 1% low and 5% (45 cases); Young's modulus 18% low and 21% (29 cases); index 1% high and 3% (34 cases); dielectric constant κ 3% low and 37% (76 cases); Tauc gap 13% low and 23% (31 cases, and 1 with no value). Over amorphous materials of all sorts, they were 1% high and 2% for 50 bond lengths, and 1% high and 13% for 53 coordination numbers. No formation energy or thermal conductivity was compared.", "properties": {"density": {"bar": "met", "least_change_taken_as_resolved": "12%"}, "Young's modulus": {"bar": "missed, with an error in a change of 21% (23% among films), against a bar of 11% and 64% for predicting no change", "least_change_taken_as_resolved": "26%"}, "refractive index": {"bar": "missed, with an error in a change of 4.1% among films, against a bar of 3.5% and 19% for predicting no change", "least_change_taken_as_resolved": "7%"}, "dielectric constant κ": {"bar": "missed, with an error in a change of 37% (45% among films), against a bar of 15% and 90% for predicting no change", "least_change_taken_as_resolved": "57%"}, "Tauc gap": {"bar": "missed, with an error in a change of 23%, against a bar of 9% and 39% for predicting no change", "least_change_taken_as_resolved": "26%"}, "mean bond length": {"bar": "missed, with an error in a change of 2.7% among films, against a bar of 2% and 22% for predicting no change", "least_change_taken_as_resolved": "4%"}, "mean coordination number": {"bar": "missed, with an error in a change of 13% (15% among films), against a bar of 10% and 69% for predicting no change", "least_change_taken_as_resolved": "17%"}}}, "known_limit": "In the comparison with measurements, five of nine films with much La or Zr had a calculated κ of 1.6 to 1.8 times the measured one, though two of LaLuO₃ had a third too little. So a rise in κ that comes from adding either may not be real.", "atoms_in_the_cell": {"Hf": 27, "La": 13, "N": 29, "O": 30}, "density_g_per_cm3": 8.321, "youngs_modulus_gpa": 124.091, "mean_coordination": 5.675, "mean_bond_length_angstrom": 2.244, "formation_energy_ev_per_atom": -2.716, "static_dielectric_constant": 24.121, "refractive_index": 2.387, "tauc_gap_ev": 3.274, "bulk_modulus_gpa": 123.665, "shear_modulus_gpa": 46.554, "electronic_dielectric_constant": 5.348, "hse06_gap_between_levels_at_gamma_ev": 3.157, "failures": [], "structure_from_the_learned_potential": {"cubic_cell_side_angstrom": 11.448, "positions_angstrom": {"Hf": [[6.888, 8.615, 4.493], [7.736, 6.748, 7.4], [0.108, 0.334, 0.638], [8.827, 6.699, 10.921], [3.127, 3.746, 5.341], [2.007, 0.99, 6.384], [3.886, 9.312, 4.832], [8.463, 0.59, 4.423], [5.817, 11.085, 2.088], [8.771, 4.163, 1.541], [5.757, 2.426, 3.551], [7.991, 10.426, 10.09], [2.855, 5.192, 1.888], [5.863, 1.181, 10.265], [0.178, 3.657, 10.674], [8.218, 1.168, 0.78], [11.326, 5.94, 1.36], [5.996, 5.686, 3.738], [2.116, 0.266, 9.579], [0.15, 10.003, 4.158], [1.559, 6.909, 4.26], [9.423, 9.789, 6.568], [4.624, 6.594, 6.506], [2.831, 2.34, 0.633], [2.974, 0.749, 3.37], [5.802, 4.266, 0.89], [1.764, 9.012, 7.24]], "La": [[2.315, 9.098, 1.412], [8.0, 3.754, 9.55], [9.3, 9.283, 1.829], [5.553, 0.57, 6.849], [6.131, 7.729, 1.179], [4.876, 9.055, 9.487], [8.032, 3.698, 5.608], [11.212, 5.601, 7.835], [9.856, 1.198, 8.181], [3.519, 3.607, 9.038], [9.644, 6.641, 4.497], [0.123, 3.047, 3.367], [11.037, 9.021, 9.997]], "N": [[3.885, 3.993, 0.047], [3.668, 1.701, 5.05], [7.265, 0.969, 2.721], [3.912, 10.455, 2.988], [10.192, 4.961, 2.826], [4.869, 5.808, 2.076], [2.878, 7.707, 6.187], [5.101, 7.527, 4.671], [6.951, 3.958, 2.799], [10.032, 4.879, 0.006], [6.116, 10.986, 9.005], [1.217, 10.493, 11.02], [2.312, 4.856, 3.879], [1.201, 4.11, 1.113], [6.614, 11.283, 0.257], [9.445, 10.138, 8.599], [9.558, 10.287, 4.287], [10.478, 7.622, 0.467], [6.886, 9.517, 2.676], [7.55, 6.956, 3.383], [9.651, 11.056, 0.169], [1.757, 6.843, 1.998], [7.278, 5.563, 0.271], [7.808, 8.571, 10.991], [1.127, 1.785, 10.718], [8.244, 8.229, 6.139], [7.092, 2.769, 0.161], [8.963, 6.345, 8.966], [4.324, 1.833, 2.149]], "O": [[8.223, 2.718, 7.492], [3.8, 1.082, 10.673], [1.51, 1.4, 2.029], [11.216, 7.972, 3.567], [0.214, 10.422, 2.175], [6.513, 5.611, 6.16], [5.687, 10.128, 5.444], [8.39, 0.057, 6.416], [1.323, 4.633, 9.418], [0.829, 0.275, 7.95], [5.713, 7.313, 8.013], [0.655, 7.766, 8.361], [2.801, 9.816, 8.801], [2.951, 10.527, 6.197], [9.842, 2.339, 1.476], [4.246, 8.699, 0.175], [5.706, 2.736, 8.955], [3.653, 4.859, 6.973], [1.16, 0.355, 4.551], [6.745, 1.707, 5.193], [10.334, 3.296, 9.127], [9.173, 5.488, 6.486], [3.243, 1.396, 7.999], [5.061, 4.033, 4.675], [8.203, 1.179, 9.908], [0.313, 6.185, 5.597], [2.02, 8.919, 3.964], [0.037, 9.515, 6.203], [1.384, 2.897, 6.086], [9.649, 2.138, 4.565]]}}, "structure_relaxed_by_dft": {"cubic_cell_side_angstrom": 11.444, "positions_angstrom": {"Hf": [[6.885, 8.619, 4.494], [7.722, 6.756, 7.41], [0.103, 0.357, 0.657], [8.849, 6.678, 10.905], [3.155, 3.732, 5.344], [2.002, 0.974, 6.356], [3.889, 9.334, 4.842], [8.463, 0.6, 4.446], [5.835, 11.015, 2.097], [8.783, 4.188, 1.591], [5.755, 2.397, 3.545], [7.975, 10.419, 10.074], [2.886, 5.199, 1.884], [5.837, 1.195, 10.309], [0.17, 3.68, 10.69], [8.211, 1.159, 0.782], [11.34, 5.988, 1.416], [5.98, 5.68, 3.74], [2.089, 0.301, 9.561], [0.172, 9.98, 4.136], [1.602, 6.896, 4.294], [9.426, 9.797, 6.562], [4.617, 6.585, 6.513], [2.801, 2.367, 0.624], [2.969, 0.768, 3.34], [5.793, 4.241, 0.885], [1.728, 8.995, 7.239]], "La": [[2.297, 9.088, 1.398], [7.986, 3.725, 9.541], [9.306, 9.279, 1.813], [5.599, 0.648, 6.895], [6.129, 7.707, 1.137], [4.814, 9.077, 9.455], [8.019, 3.73, 5.596], [11.188, 5.579, 7.846], [9.852, 1.2, 8.187], [3.511, 3.602, 9.028], [9.669, 6.704, 4.532], [0.136, 3.056, 3.438], [11.049, 9.029, 9.998]], "N": [[3.895, 3.996, 0.001], [3.699, 1.668, 5.043], [7.237, 0.942, 2.742], [3.905, 10.466, 2.971], [10.2, 4.978, 2.871], [4.901, 5.805, 2.05], [2.873, 7.713, 6.185], [5.089, 7.536, 4.679], [6.941, 3.935, 2.798], [10.056, 4.897, 0.059], [6.113, 10.985, 9.01], [1.211, 10.51, 11.035], [2.377, 4.886, 3.888], [1.236, 4.09, 1.132], [6.61, 11.249, 0.265], [9.453, 10.141, 8.594], [9.551, 10.262, 4.292], [10.527, 7.63, 0.459], [6.918, 9.459, 2.637], [7.55, 6.937, 3.413], [9.648, 11.067, 0.177], [1.795, 6.841, 2.0], [7.3, 5.51, 0.24], [7.864, 8.554, 10.979], [1.1, 1.794, 10.709], [8.231, 8.235, 6.149], [7.018, 2.705, 0.12], [8.967, 6.291, 8.955], [4.286, 1.908, 2.131]], "O": [[8.23, 2.735, 7.476], [3.763, 1.104, 10.638], [1.479, 1.41, 2.029], [11.263, 7.926, 3.506], [0.192, 10.421, 2.169], [6.501, 5.625, 6.178], [5.697, 10.164, 5.39], [8.396, 0.074, 6.426], [1.33, 4.632, 9.425], [0.795, 0.293, 7.918], [5.693, 7.329, 8.023], [0.633, 7.736, 8.366], [2.721, 9.814, 8.823], [2.922, 10.512, 6.215], [9.774, 2.352, 1.548], [4.252, 8.704, 0.162], [5.695, 2.647, 8.88], [3.643, 4.851, 6.975], [1.163, 0.332, 4.523], [6.77, 1.721, 5.193], [10.335, 3.305, 9.136], [9.163, 5.523, 6.477], [3.199, 1.425, 7.98], [5.089, 4.018, 4.702], [8.218, 1.165, 9.935], [0.341, 6.152, 5.599], [2.035, 8.923, 3.951], [0.021, 9.468, 6.174], [1.363, 2.874, 5.947], [9.658, 2.149, 4.594]]}}, "run_times": ["melt and quench on the learned potential PET-MAD-S 1.6 (with VASP's single points, to correct its pressure), 6 runs (97 to 99 atoms): 5,363 to 14,465 s each on 4 vCPUs (AMD EPYC, Intel Xeon).", "r²SCAN+rVV10 relaxation in VASP, 6 runs (97 to 99 atoms): 1,068 to 3,052 s each on 16 vCPUs (AMD EPYC, Intel Xeon).", "r²SCAN response to a field in VASP, 4 runs (97 to 99 atoms): 1,915 to 5,425 s each on 16 vCPUs (AMD EPYC, Intel Xeon).", "r²SCAN+rVV10 force constants in VASP, 4 runs (97 to 99 atoms): 941 to 6,915 s each on 16 vCPUs (AMD EPYC, Intel Xeon).", "r²SCAN+rVV10 elastic constants in VASP, 6 runs (97 to 99 atoms): 1,472 to 3,441 s each on 16 vCPUs (AMD EPYC, Intel Xeon).", "HSE06 levels in VASP, 4 runs (97 to 99 atoms): 484 to 951 s each on 16 vCPUs (AMD EPYC).", "r²SCAN optical spectrum in VASP, 4 runs (97 to 99 atoms): 1,220 to 1,842 s each on 16 vCPUs (AMD EPYC, Intel Xeon)."]}